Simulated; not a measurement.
{"formula": "Mg4CdS5", "space_group": "P3m1", "property": "spontaneous polarisation and its reversal", "method": {"name": "r²SCAN, by the Berry phase along a path from a relaxed non-polar structure, at 0 K", "program": "The DFT code, with our own scripts for that structure, the path, the branch and the barrier", "known_error": "In our tests on 22 ferroelectric phases, the polarisation at 0 K was typically 28% from the one measured at finite temperature and usually too high, by half or more in all five with barriers under 5 meV per atom. At worst it was 6.6 times the measured one in SrBi₂Ta₂O₉ and 3.5 times in Sn₂P₂S₆, or 1.9 and 2.3 times other published values, which we took up only after seeing those misses. No measurement tests the barrier or the field."}, "notes": ["The polarisation is the change from the reference, a non-polar structure halfway to the reversed crystal, on the one branch that the Berry phase follows over 6 points of a path from there to the crystal, which are interpolated and not relaxed. It is the charge that this route carries, and one that moves other atoms, or turns whole molecules, can give another size or the opposite sign.", "The reference was relaxed with its symmetry held, and is given with its own axes, origin and order of sites.", "The shifts of the crystal's sites run from the reference to the crystal, and are measured from the mean of the S atoms.", "The ideal field comes from the path's steepest slope of the energy against the polarisation, with the whole crystal turning over at once. Real crystals switch at far lower fields, by moving the walls between domains, if they don't break down first.", "Of two far references that were found, DFT was given only the one that a learned potential, PET-OMat, chose after relaxing each itself. No value here is the potential's.", "Beside a near reference, a far one is taken for the top of the polar well only where a firm path with a low barrier leads to it.", "The remaining notes are on the crystal's structure and ground state.", "The gap in r²SCAN is typically 20 to 30% too narrow, by our tests."], "caution": "Some of these results are doubtful; see the notes after them.", "structure": {"cell": {"a": 4.055, "c": 32.621}, "sites": [["Mg", "1a", 0, 0, 0], ["Mg", "1a", 0, 0, 0.1967], ["Mg", "1a", 0, 0, 0.3936], ["Mg", "1a", 0, 0, 0.5905], ["Mg", "1a", 0, 0, 0.7954], ["Mg", "1b", "1/3", "2/3", 0.0983], ["Mg", "1b", "1/3", "2/3", 0.2952], ["Mg", "1b", "1/3", "2/3", 0.4921], ["Cd", "1b", "1/3", "2/3", 0.6916], ["Cd", "1b", "1/3", "2/3", 0.8963], ["S", "1a", 0, 0, 0.1215], ["S", "1a", 0, 0, 0.3184], ["S", "1a", 0, 0, 0.5153], ["S", "1a", 0, 0, 0.72], ["S", "1a", 0, 0, 0.9246], ["S", "1b", "1/3", "2/3", 0.023], ["S", "1b", "1/3", "2/3", 0.2199], ["S", "1b", "1/3", "2/3", 0.4168], ["S", "1b", "1/3", "2/3", 0.6134], ["S", "1b", "1/3", "2/3", 0.8181]], "relaxed_in": "r²SCAN", "starting_structure": "a calculated one from the Alexandria database"}, "values": {"spontaneous_polarisation_μC_per_cm2": 54.1, "switching_barrier_upper_bound_meV_per_atom": 49.2, "polar_well_depth_upper_bound_meV_per_atom": 44.1, "ideal_switching_field_upper_bound_MV_per_cm": 20.5, "its_components_along_the_axes_μC_per_cm2": {"c": -54.1}, "quanta_between_branches_μC_per_cm2": {"c": 113}, "shifts_along_the_polarisation_Å": {"Mg1": 0.86, "Mg2": 0.81, "Mg3": 0.75, "Mg4": 0.69, "Mg5": 0.77, "Mg6": 0.84, "Mg7": 0.78, "Mg8": 0.72, "Cd1": 0.78, "Cd2": 0.86, "S1": 0.08, "S2": 0.02, "S3": -0.03, "S4": -0.15, "S5": -0.06, "S6": 0.12, "S7": 0.05, "S8": -0.01, "S9": -0.06, "S10": 0.03}, "reference_band_gap_eV": 2.26, "reference_energy_above_the_crystal_meV_per_atom": 44.1, "reference_structure": {"space_group": "P-6m2", "cell": {"a": 4.322, "c": 26.986}, "sites": [["Mg", "1a", 0, 0, 0], ["Mg", "1d", "1/3", "2/3", 0.5], ["Mg", "2g", 0, 0, 0.2073], ["Mg", "2g", 0, 0, 0.4024], ["Mg", "2h", "1/3", "2/3", 0.305], ["Cd", "2h", "1/3", "2/3", 0.1035], ["S", "1b", 0, 0, 0.5], ["S", "1c", "1/3", "2/3", 0], ["S", "2g", 0, 0, 0.1036], ["S", "2g", 0, 0, 0.3049], ["S", "2h", "1/3", "2/3", 0.2075], ["S", "2h", "1/3", "2/3", 0.4025]]}}, "ground_state": {"method": "r²SCAN", "program": "dft", "energy_above_hull_meV_per_atom": 21, "magnetic_order": "none"}, "notes_on_the_results": {"notes": ["The path has a hump, 64% of the way from the crystal to the reference. It may be far smaller or absent on a better path, and another route could be easier. Without the hump, the barrier would be the reference's own height.", "The path has a gap at every point that was calculated.", "The search went on to far references, which take a large shear, or a shift of over 1.2 Å for some atom or 0.56 Å as a root mean square. Their paths' values are printed only for comparison, since a real crystal may well not switch by so long a route.", "A far one, in space group P4/mmm, lies 9.9 meV per atom above the crystal. Its unrelaxed path's barrier is 125 meV per atom, and it carries 54.1 μC/cm²."]}, "run_times": {"this_property": ["r²SCAN relaxation, 2 runs (20 atoms, 36 k-points): 13 s (8 steps) and 20 s (11 steps) on 16 vCPUs (AMD EPYC).", "r²SCAN relaxation, 2 runs (20 atoms, 2 steps): 13 s (36 k-points) and 14 s (27 k-points) on 4 vCPUs (AMD EPYC).", "r²SCAN single point, 2 runs (20 atoms): 17 s (98 k-points) and 36 s (162 k-points) on 4 vCPUs (AMD EPYC).", "r²SCAN single point with band energies, 2 runs (20 atoms): 8 s (36 k-points, bands at 39 k-points) and 10 s (27 k-points, bands at 33 k-points) on 16 vCPUs (AMD EPYC).", "r²SCAN single point with band energies, 2 runs (20 atoms): 13 s (36 k-points, bands at 20 k-points) and 22 s (27 k-points, bands at 12 k-points) on 4 vCPUs (AMD EPYC).", "r²SCAN single point with Berry-phase polarisation, 7 runs (20 atoms, 98 k-points): 79 s to 2.3 min each on 4 vCPUs (AMD EPYC), summing to 12 min.", "r²SCAN single point with Berry-phase polarisation, 10 runs (20 atoms, 98 k-points): 50 s to 1.9 min each on 16 vCPUs (AMD EPYC), summing to 11 min.", "The learned potential PET-OMat, screening of polarisation-switching paths (20 atoms, 2 paths): 20 s on 4 vCPUs (AMD EPYC).", "Together these used 4.1 vCPU-hours."]}}